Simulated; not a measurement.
{"formula": "Na2TeO3", "space_group": "P2_1/c", "property": "Seebeck coefficient against doping and temperature", "of": {"carriers": "holes"}, "method": {"name": "Boltzmann equation at a constant relaxation time, on HSE06's bands with spin–orbit coupling, as our own script fitted them to its levels and r²SCAN's", "program": "The DFT code and BoltzTraP2 26.3.1", "known_error": "In our only tests with gaps over 1 eV in r²SCAN, on three oxides and TiCoSb, whose gaps reach 2.2 eV, it fell short of all 14 measured coefficients, typically by a third. Our checks add no k-points between the lines that a note describes, so a value can occasionally be off by several times what they show, above all where many bands cross near an edge, as in a supercell."}, "notes": ["Each mass is that of one parabolic band with as many holes and the same conductivity or Seebeck coefficient.", "The values without an axis are for grains of all orientations side by side. In so low a symmetry the axes are the conductivity's principal ones, which are found anew at each doping and temperature.", "While one sign of carrier conducts, the coefficient depends on how the relaxation time changes with energy, and not on its length. The second set of values has scattering in proportion to the density of states, which in doped crystals missed measurements by more, nearly always falling short, and sometimes had the wrong sign.", "The highest power factor is sought among the dopings of 10¹⁷ to 10²¹ per cm³ that give the coefficient the carriers' own sign, and leave the Fermi level within 0.5 eV of the gap.", "Doping only moves the Fermi level in the static crystal's bands, which is crude at 10²¹ per cm³. Phonon drag and polarons are left out, and whether the crystal can be so doped or so heated isn't calculated.", "The remaining notes are on the crystal's structure and ground state.", "The gap in r²SCAN is typically 20 to 30% too narrow, by our tests."], "caution": "The crystal's structure or ground state is in some doubt; see the notes after the results.", "structure": {"cell": {"a": 4.937, "b": 10.231, "c": 6.84, "beta": 91.95}, "sites": [["Na", "4e", 0.2435, 0.2468, 0.4051], ["Na", "4e", 0.2549, 0.5866, 0.8589], ["Te", "4e", 0.2387, 0.5825, 0.3327], ["O", "4e", 0.14, 0.0954, 0.1501], ["O", "4e", 0.2511, 0.0631, 0.6645], ["O", "4e", 0.2719, 0.7164, 0.145]], "relaxed_in": "r²SCAN", "starting_structure": "a measured one from the Crystallography Open Database"}, "values": {"net_doping_per_cm3": [1e+18, 1e+19, 1e+20, 1e+21], "seebeck_coefficient_microvolt_per_K": {"300 K": [554, 357, 170, 39], "600 K": [639, 441, 247, 80], "900 K": [688, 490, 294, 116]}, "seebeck_coefficient_with_scattering_by_density_of_states_microvolt_per_K": {"300 K": [505, 309, 130, 9], "600 K": [590, 392, 200, 33], "900 K": [637, 439, 242, 62]}, "seebeck_coefficient_by_axis_microvolt_per_K": {"best conducting": {"300 K": [556, 359, 173, 48], "600 K": [644, 446, 252, 87], "900 K": [693, 494, 298, 117]}, "second": {"300 K": [557, 360, 172, null], "600 K": [632, 433, 237, null], "900 K": [674, 475, 278, 95]}, "third": {"300 K": [543, 346, 163, 39], "600 K": [638, 441, 248, 90], "900 K": [698, 500, 305, 135]}}, "conductivity_over_relaxation_time_1e18_per_ohm_m_s": {"300 K": [0.024, 0.24, 2.3, 17], "600 K": [0.021, 0.2, 2.0, 15], "900 K": [0.017, 0.17, 1.7, 13]}, "conductivity_over_relaxation_time_by_axis_1e18_per_ohm_m_s": {"best conducting": {"300 K": [0.033, 0.33, 3.2, 25], "600 K": [0.029, 0.29, 2.8, 22], "900 K": [0.025, 0.25, 2.4, 20]}, "second": {"300 K": [0.023, 0.23, 2.2, 14], "600 K": [0.019, 0.19, 1.8, 12], "900 K": [0.015, 0.15, 1.4, 10]}, "third": {"300 K": [0.017, 0.17, 1.5, 11], "600 K": [0.014, 0.14, 1.3, 10], "900 K": [0.012, 0.12, 1.1, 9.4]}}, "fermi_level_below_the_valence_band_top_eV": {"300 K": [-0.1, -0.04, 0.03, 0.19], "600 K": [-0.27, -0.15, -0.02, 0.18], "900 K": [-0.45, -0.27, -0.09, 0.15]}, "conductivity_mass_in_electron_masses": {"300 K": [1.2, 1.2, 1.2, 1.7], "600 K": [1.4, 1.4, 1.4, 1.9], "900 K": [1.6, 1.7, 1.7, 2.1]}, "seebeck_mass_in_electron_masses": {"300 K": [1.6, 1.6, 1.6, 1.3], "600 K": [1.5, 1.5, 1.5, 1.4], "900 K": [1.5, 1.5, 1.5, 1.4]}, "highest_power_factor_over_relaxation_time_1e10_W_per_m_K2_s": {"300 K": 6.7, "600 K": 14, "900 K": 20}, "doping_at_that_power_factor_per_cm3": {"300 K": 1e+20, "600 K": 3e+20, "900 K": 4e+20}, "seebeck_coefficient_at_that_power_factor_microvolt_per_K": {"300 K": 151, "600 K": 165, "900 K": 173}, "gap_of_these_bands_eV": 4.38}, "ground_state": {"method": "r²SCAN", "program": "dft", "energy_above_hull_meV_per_atom": 0, "magnetic_order": "none"}, "notes_on_the_results": {"notes": ["The bands are r²SCAN's, corrected by a fit to HSE06's own levels at 37 k-points. Near the edges the fit misses a point that is left out of it by about 2 meV, on average.", "The bands have a gap of 4.38 eV, against a gap of 3.66 eV in r²SCAN with spin–orbit coupling.", "Within 0.3 eV of their top, the valence bands have maxima at a point near k = (0.47, 0, −0.2) (2 valleys). Here k is in the reciprocal axes of the conventional cell. Valleys with a barrier of under 15 meV between them count as one. Where two bands cross, the interpolation can make the crossing look like a valley.", "The sums count the calculated bands' states within 1.2 eV of the band edges, with BoltzTraP2's limit on the Fermi function's argument (fd._FD_XMAX) set to 60. For the second set, our script finds the mean squared velocity at each energy in bins of 0.005 meV, on up to eight randomly shifted k-meshes.", "BoltzTraP2 interpolated the bands from 416 k-points that symmetry leaves distinct, and misses further points near the edges by about 1 meV. The crystal's lattice planes lie up to 10.2 Å apart, so each k-point near a band edge was put on a line of 12 across the zone, at right angles to those planes. As a check, the sums were repeated with lines of half as many, and with a Fourier series that is smoother from one line to the next, each time with other random shifts. That changes the given tables of Seebeck coefficients and conductivities by 5% or less, with a coefficient's size taken as at least 86 μV/K and at most 500. Any that it changes by over 5%, or doesn't give, is null, as is an axis's coefficient wherever its conductivity is. So is any mass or power factor that rests on one, or itself changes by over 10%, or whose best doping isn't settled.", "The remaining notes are on the crystal's structure and ground state.", "Learned potentials relaxed some other structures of this formula and put them higher, and DFT didn't calculate them, so one may still be lower."]}, "run_times": {"this_property": ["r²SCAN+SOC single point with band energies, 7 runs (24 atoms, 36 k-points): from 15 s (bands at 4 k-points) to 1.8 min (bands at 68 k-points) on 16 vCPUs (Intel Xeon), summing to 6.0 min.", "Gaussian-process model of a hybrid's correction to the bands, 3 runs: 1 to 2 s each on 4 vCPUs (AMD EPYC), summing to 5 s.", "HSE06+SOC single point with band energies, 4 runs (24 atoms, 12 k-points, light settings): from 97 s (bands at 6 k-points) to 3.5 min (bands at 9 k-points) on 32 vCPUs (Intel Xeon), summing to 10 min.", "r²SCAN+SOC single point with band energies, 4 runs (24 atoms, 36 k-points, bands at 65 k-points): 64 s to 1.9 min each on 16 vCPUs (Intel Xeon), summing to 6.4 min.", "BoltzTraP2, band interpolation and Boltzmann transport, 3 runs (24 atoms, 10 bands): from 11 s (416 irreducible k-points) to 13 s (238 irreducible k-points) on 4 vCPUs (AMD EPYC), summing to 36 s.", "BoltzTraP2, band interpolation and search for valleys (24 atoms, 10 bands, 162 irreducible k-points): 2 s on 4 vCPUs (AMD EPYC).", "Together these used 9.0 vCPU-hours."]}}